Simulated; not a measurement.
{"formula": "Cu2CdSiSe2S2", "space_group": "C2", "property": "core-level shift in X-ray photoemission", "of": {"line": "S 2p", "reference": "2H-TaS₂, in space group 194"}, "method": {"name": "r²SCAN without spin–orbit coupling, with a core electron taken out of one atom in a supercell of 48 atoms, and the valence electrons relaxed (ΔSCF). Our own script subtracts the reference crystal's result", "program": "VASP 6.6.1, with our DFT code and pydefect 0.10.1 for a charged supercell's images", "known_error": "In our tests on 31 lines of mostly covalent crystals with a gap and no oxygen or halogen, it missed the measured shifts by 0.3 eV on average, usually too high, and by about 0.9 in diamond, AlN and ZnS, while in ionic oxides most shifts were about 1 eV too high."}, "notes": ["The hole leaves the supercell charged. The screening part includes a correction of +0.28 eV for its periodic images, with the electrons' permittivity of 7.4 to 7.7 that our DFT code gives in r²SCAN.", "Counted from the valence band's top, as the known error's measurements of such crystals are too, a shift tells as much of that top as of the atom's charge. Counted from the Fermi level, as most spectra are, the line would lie higher by up to that top's real distance from the conduction band. The top is r²SCAN's, whose error differs between kinds of state, so a small shift between two crystals with unlike tops may be the functional's.", "A positive shift is a higher binding energy than the reference's. The initial-state part is from the level's depth in the ground state, and the screening part is positive where the hole is screened less well than in the reference. Satellites, vibrations and surfaces are left out.", "The level's depth is from the crystal's own cell, and the screening part from two runs of the supercell with the same settings, with the hole and without. There the hole's atom is a species of its own, and the others may have softer PAW files.", "The reference was calculated at its measured structure.", "The remaining notes are on the crystal's structure and ground state.", "r²SCAN puts Cu's and Ag's filled d levels too high, so such a compound's gap is typically 0.6 to 1.1 eV too narrow, and can close."], "structure": {"cell": {"a": 11.878, "b": 5.59, "c": 5.598, "beta": 117.18}, "sites": [["Cu", "4c", 0.2504, 0, 0.2791], ["Cd", "2a", 0, 0.4972, 0], ["Si", "2b", 0, 0.018, 0.5], ["Se", "4c", 0.1342, 0.7866, 0.8546], ["S", "4c", 0.1269, 0.2277, 0.4059]], "relaxed_in": "r²SCAN", "starting_structure": "a calculated one from the Open Quantum Materials Database"}, "values": {"binding_energy_from_the_valence_band_top_eV": 162.34, "binding_energy_shift_eV": 1.53, "initial_state_part_eV": 0.93, "screening_part_eV": 0.59, "counted_from": "the valence band's top", "reference_counted_from": "the Fermi level"}, "ground_state": {"method": "r²SCAN", "program": "our DFT code", "energy_above_hull_meV_per_atom": 12, "magnetic_order": "none"}, "run_times": {"this_property": ["Our DFT code, r²SCAN DFPT permittivity and Born charges with their ground state (8 atoms, 200 k-points, 8×8×8 k-mesh for the density and further k-points of its own for the field's response): 2.7 min on 16 vCPUs (Intel Xeon).", "pydefect, image-charge correction: 2 s on 4 vCPUs (AMD EPYC).", "Its runs, timed or not, include those on its reference."]}}